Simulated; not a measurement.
{"material": "I4₁md NbP(001) on P6₂22 TaGe₂(10-10)", "family": "joints between two conductors", "design": {"substrate": "TaGe2", "film": "NbP", "fit": 1}, "method": "One abrupt interface between two stoichiometric slabs in vacuum, at 0 K, with the film strained to the substrate. Indices are on the axes of each space group's standard setting. Each crystal was relaxed beforehand in r²SCAN+rVV10 in VASP. The learned potential PET-MAD ranked its faces and endings, and with D3 chose the arrangement, and but for magnetic metals and some other magnets set the film's thinning and inner displacements and each slab's far face, which DFT holds as they are. On earlier builds of our DFT code (PAW, 480 eV, dipole correction), r²SCAN+rVV10 first relaxed up to 6 Å on each side of the interface, and the same atoms of each slab alone, for up to three pairs of endings. The reported pair is the one that then had the highest work of separation less the cost of its two cuts, which is the potential's less what the bare slabs gain in DFT. The (001) of NbP is cut with its metal outermost. Wherever its bare slab's outer plane isn't yet wholly of P, the method starts that slab again with its outer bilayer slid and turned over, so that each Nb lies over an atom of P in the next bilayer, and each P over one of Nb. The film is then joined to the substrate again. PET-MAD, with D3, tries 48 placings of the two relaxed slabs as rigid bodies, and r²SCAN+rVV10 relaxes the best. That cell ends 0.34 J/m² above the first, so the first is reported. In the reported joined cell, NbP's outer plane is still wholly of Nb. The other bare slab is the search's own, and may not be its lowest.", "check_against_measurements": {"summary": "The works were compared with published values for 30 pairs. The 6 pairs of solid elements, whose values rest on estimated surface energies, were 0.27 J/m² off (root mean square), but the 24 of a metal on a carbide, nitride or boride, mostly measured as liquid drops and then raised by 28% (the median by which the solid metals' calculated surface energies exceed their liquids' measured surface tensions), were 1.3 J/m² too high on average, and their differences hardly beat predicting none (1.15 against 1.26 J/m²). The work functions of 41 faces, nearly all of elements, were 0.31 eV off, and 0.11 eV too low on average. Works between other compounds, and the distance, are unchecked. About a fifth of the library was added after this comparison: most of its magnets, ordered alloys and semimetals, every crystal of over 24 atoms, and those with Pr, Nd or a noble gas.", "properties": {"work of separation": {"bar": "missed, with an error in a change of 1.18 J/m², against a bar of 0.45 and 1.44 for predicting no change", "least_change_taken_as_resolved": "1.45 J/m²"}, "contact potential": {"bar": "missed, with an error in a change of 0.41 eV, against a bar of 0.30 and 0.82 for predicting no change", "least_change_taken_as_resolved": "0.45 eV"}}}, "warnings": ["Nothing tests how far the two crystals would react in time, or whether this interface could be grown. Other faces, endings or oxygen contents can give very different values."], "caution": "Some of these results are doubtful; see the notes after them.", "substrate": {"formula": "TaGe2", "space_group": "P6_222", "lattice_lengths_A": [4.948, 4.948, 6.731], "face": "(10-10)", "cells_in_the_ending": 1, "outer_planes_before_relaxing": "Ta, Ge₂ at 0.7 Å, Ge at 1.4 Å, Ta₂ at 2.1 Å", "on_the_relaxed_bare_face": "each element's outermost atom lies at a depth of 0.0 Å for Ta and 0.1 Å for Ge", "bare_work_function_eV": 4.0}, "film": {"formula": "NbP", "space_group": "I4_1md", "lattice_lengths_A": [3.334, 3.334, 11.399], "face": "(001)", "cells_in_the_ending": 1, "outer_planes_before_relaxing": "Nb, P at 0.9 Å, Nb at 2.8 Å", "on_the_relaxed_bare_face": "each element's outermost atom lies at a depth of 0.0 Å for P and 0.9 Å for Nb", "note": "The lattice lengths are the unstrained crystal's, and the bare levels the strained film's.", "bare_work_function_eV": 4.57}, "fit": "6 cells of NbP(001) on 2 of TaGe₂(10-10), with [010] along [0001], in 66.6 Å² and 114 atoms; the film is strained by +0.9% and −1.1% in the plane and +0.1% along its normal", "values": {"work_of_separation_J_per_m2": 2.45, "shortest_distance_across_A": 2.54, "contact_potential_eV": 0.57}, "standard_errors": {}, "definitions": {"work_of_separation_J_per_m2": "The energy to part the interface into two relaxed slabs, with the film still strained.", "shortest_distance_across_A": "The shortest distance between an atom of the substrate and one of the film.", "contact_potential_eV": "The film's work function less the substrate's, on the bare faces that join."}, "search": ["the learned potential PET-MAD, with D3's dispersion, relaxed 32 placings of 2 pairs of endings, and has a work of separation of 4.06 J/m² for this one, against its own bare slabs", "TaGe₂ ends, before relaxing and in one cell of its face, in Ta, Ge₂ at 0.7 Å, Ge at 1.4 Å, Ta₂ at 2.1 Å", "NbP ends, before relaxing and in one cell of its face, in Nb, P at 0.9 Å, Nb at 2.8 Å"], "other_endings": ["ranked 0.38 J/m² behind, before the first pair was started again, was the pair with TaGe₂ ending in Ge₂, Ge at 0.7 Å, Ta₂ at 1.4 Å, Ge at 2.2 Å", "only the first pair of endings was started again, so the others' values aren't given"], "bonding": "shortest distance across 2.54 Å (Nb–Ge, the film's atom first); contacts within 1.17 times their covalent radii and 0.7 Å of both atoms' shortest: Nb–Ge 21.0 per nm² at 2.54–3.19 Å, Nb–Ta 9.0 per nm² at 2.73–3.14 Å, P–Ta 3.0 per nm² at 2.74 Å", "structure": {"cell_A": [[0.0, 6.731, 0.0], [-9.896, 0.0, 0.0], [0.0, 0.0, 40.32]], "symbols": "Ge Ge Ge Ta Ta Ge Ge Ge Ta Ge Ge Ge Ta Ta Ge Ge Ge Ta Ge Ge Ge Ta Ta Ge Ge Ge Ta Ge Ge Ge Ta Ta Ge Ge Ge Ta Ge Ge Ge Ta Ta Ge Ge Ge Ta Ge Ge Ge Ta Ta Ge Ge Ge Ta P Nb P Nb P Nb P Nb P Nb P Nb P Nb P Nb P Nb P Nb P Nb P Nb P Nb P Nb P Nb P Nb P Nb P Nb P Nb P Nb P Nb P Nb P Nb P Nb P Nb P Nb P Nb P Nb P Nb P Nb", "substrate_atoms": 54, "positions_from_the_learned_potential_A": [[-3.95, 0.06, 7.22], [-0.98, 4.44, 7.21], [-2.46, 2.25, 7.86], [-1.31, 0.02, 8.68], [-3.64, 4.47, 8.67], [-4.94, 2.24, 9.12], [-1.2, 4.45, 10.02], [-3.75, 0.03, 10.03], [-2.48, 2.24, 10.8], [-1.21, 6.72, 11.44], [-3.73, 4.5, 11.44], [-4.95, 2.24, 12.1], [-3.71, 0.0, 12.9], [-1.24, 4.49, 12.9], [-2.47, 2.24, 13.64], [-3.69, 4.51, 14.32], [-1.26, 6.72, 14.33], [-4.95, 2.24, 14.95], [-3.74, 6.72, 15.8], [-1.27, 4.46, 15.76], [-2.58, 2.2, 16.36], [-1.24, 0.05, 17.13], [-3.71, 4.42, 17.17], [-4.94, 2.24, 18.85], [-1.4, 4.58, 18.56], [-3.56, 6.43, 18.73], [-2.32, 2.1, 19.05], [-8.9, 0.06, 7.22], [-5.93, 4.44, 7.21], [-7.41, 2.25, 7.86], [-6.26, 0.02, 8.68], [-8.59, 4.47, 8.67], [-9.89, 2.24, 9.12], [-6.15, 4.45, 10.02], [-8.7, 0.03, 10.03], [-7.42, 2.24, 10.8], [-6.16, 6.72, 11.44], [-8.68, 4.5, 11.44], [-0.0, 2.24, 12.1], [-8.66, 0.0, 12.9], [-6.19, 4.49, 12.9], [-7.42, 2.24, 13.64], [-8.63, 4.49, 14.33], [-6.21, 6.71, 14.32], [-0.0, 2.24, 15.01], [-8.62, 0.02, 15.77], [-6.15, 4.5, 15.8], [-7.32, 2.29, 16.36], [-6.18, 0.07, 17.16], [-8.65, 4.44, 17.14], [-9.89, 2.24, 17.99], [-6.32, 4.79, 18.73], [-8.49, 6.63, 18.57], [-7.57, 2.39, 19.06], [-8.22, 5.61, 33.11], [-6.57, 0.56, 32.23], [-8.23, 3.93, 30.29], [-6.58, 5.61, 29.32], [-9.88, 3.93, 27.43], [-8.23, 5.61, 26.49], [-9.88, 5.61, 24.56], [-8.25, 0.56, 23.59], [-8.3, 5.61, 21.67], [-6.52, 0.5, 20.84], [-4.93, 5.61, 33.11], [-3.27, 0.56, 32.23], [-4.93, 3.93, 30.29], [-3.28, 5.61, 29.32], [-6.58, 3.93, 27.43], [-4.93, 5.61, 26.49], [-6.63, 5.6, 24.59], [-4.95, 0.55, 23.73], [-4.94, 5.61, 21.87], [-3.35, 0.59, 21.1], [-1.63, 5.61, 33.11], [-9.87, 0.56, 32.23], [-1.63, 3.93, 30.29], [-9.87, 5.61, 29.32], [-3.28, 3.93, 27.43], [-1.64, 5.61, 26.49], [-3.25, 5.62, 24.59], [-1.61, 0.58, 23.6], [-1.58, 5.61, 21.67], [-0.02, 0.66, 20.62], [-8.22, 2.24, 33.11], [-6.57, 3.92, 32.23], [-8.23, 0.56, 30.29], [-6.58, 2.25, 29.32], [-9.88, 0.56, 27.43], [-8.23, 2.25, 26.49], [-9.89, 2.24, 24.56], [-8.26, 3.91, 23.6], [-8.24, 2.18, 21.66], [-6.53, 3.9, 21.11], [-4.93, 2.24, 33.11], [-3.27, 3.92, 32.23], [-4.93, 0.56, 30.29], [-3.28, 2.25, 29.32], [-6.58, 0.56, 27.43], [-4.93, 2.25, 26.49], [-6.61, 2.24, 24.59], [-4.92, 3.95, 23.73], [-4.94, 2.25, 21.93], [-3.35, 3.99, 20.83], [-1.63, 2.24, 33.11], [-9.87, 3.92, 32.23], [-1.63, 0.56, 30.29], [-9.87, 2.25, 29.32], [-3.28, 0.56, 27.43], [-1.64, 2.25, 26.49], [-3.26, 2.24, 24.59], [-1.62, 3.93, 23.59], [-1.64, 2.31, 21.66], [-9.86, 3.84, 20.62]], "relaxed_positions_A": [[-3.95, 0.06, 7.22], [-0.98, 4.44, 7.21], [-2.46, 2.25, 7.86], [-1.31, 0.02, 8.68], [-3.64, 4.47, 8.67], [-4.94, 2.24, 9.12], [-1.2, 4.45, 10.02], [-3.75, 0.03, 10.03], [-2.48, 2.24, 10.8], [-1.21, 6.72, 11.44], [-3.73, 4.5, 11.44], [-4.95, 2.24, 12.1], [-3.71, 0.0, 12.9], [-1.24, 4.49, 12.9], [-2.47, 2.24, 13.64], [-3.68, 4.5, 14.33], [-1.26, 6.72, 14.35], [-4.95, 2.24, 14.91], [-3.74, 6.72, 15.8], [-1.28, 4.45, 15.79], [-2.58, 2.19, 16.36], [-1.26, 0.04, 17.17], [-3.72, 4.39, 17.19], [-4.94, 2.24, 19.03], [-1.42, 4.59, 18.63], [-3.55, 6.39, 18.76], [-2.32, 2.08, 19.06], [-8.9, 0.06, 7.22], [-5.93, 4.44, 7.21], [-7.41, 2.25, 7.86], [-6.26, 0.02, 8.68], [-8.59, 4.47, 8.67], [-9.89, 2.24, 9.12], [-6.15, 4.45, 10.02], [-8.7, 0.03, 10.03], [-7.42, 2.24, 10.8], [-6.16, 6.72, 11.44], [-8.68, 4.5, 11.44], [-0.0, 2.24, 12.1], [-8.66, 0.0, 12.9], [-6.19, 4.49, 12.9], [-7.42, 2.24, 13.64], [-8.64, 4.5, 14.35], [-6.22, 6.71, 14.33], [0.0, 2.24, 15.0], [-8.61, 0.04, 15.79], [-6.16, 4.5, 15.8], [-7.31, 2.29, 16.36], [-6.18, 0.1, 17.18], [-8.63, 4.45, 17.17], [-9.89, 2.24, 18.02], [-6.33, 4.83, 18.76], [-8.47, 6.63, 18.63], [-7.56, 2.41, 19.06], [-8.23, 5.61, 33.19], [-6.58, 0.56, 32.3], [-8.23, 3.93, 30.36], [-6.58, 5.61, 29.39], [-9.89, 3.93, 27.51], [-8.24, 5.61, 26.56], [-9.89, 5.61, 24.63], [-8.26, 0.55, 23.62], [-8.3, 5.6, 21.71], [-6.52, 0.49, 20.86], [-4.93, 5.61, 33.19], [-3.28, 0.56, 32.3], [-4.94, 3.93, 30.36], [-3.29, 5.61, 29.39], [-6.59, 3.93, 27.51], [-4.94, 5.61, 26.56], [-6.63, 5.6, 24.65], [-4.94, 0.55, 23.79], [-4.94, 5.61, 21.91], [-3.35, 0.6, 21.1], [-1.63, 5.61, 33.19], [-9.88, 0.56, 32.3], [-1.64, 3.93, 30.36], [-9.88, 5.61, 29.39], [-3.29, 3.93, 27.51], [-1.64, 5.61, 26.56], [-3.25, 5.62, 24.65], [-1.63, 0.57, 23.65], [-1.59, 5.63, 21.71], [-0.04, 0.64, 20.66], [-8.23, 2.24, 33.19], [-6.58, 3.92, 32.3], [-8.23, 0.56, 30.36], [-6.58, 2.25, 29.39], [-9.89, 0.57, 27.51], [-8.24, 2.25, 26.56], [-9.89, 2.25, 24.62], [-8.26, 3.92, 23.65], [-8.25, 2.18, 21.7], [-6.53, 3.89, 21.1], [-4.93, 2.24, 33.19], [-3.28, 3.92, 32.3], [-4.94, 0.56, 30.36], [-3.29, 2.25, 29.39], [-6.59, 0.57, 27.51], [-4.94, 2.25, 26.56], [-6.62, 2.24, 24.65], [-4.94, 3.94, 23.79], [-4.94, 2.25, 21.98], [-3.36, 4.0, 20.85], [-1.63, 2.24, 33.19], [-9.88, 3.92, 32.3], [-1.64, 0.56, 30.36], [-9.88, 2.25, 29.39], [-3.29, 0.57, 27.51], [-1.64, 2.25, 26.56], [-3.26, 2.25, 24.65], [-1.63, 3.94, 23.62], [-1.63, 2.32, 21.7], [-9.84, 3.86, 20.65]], "largest_force_eV_per_A": 0.034}, "notes_on_the_results": {"warnings": ["Alone, the slab of NbP has rearranged, moving an atom of Nb by 2.0 Å. Its bare levels are that slab's, and the work is measured against it.", "The new slab is one more start, and not a search of the face's reconstructions, and the second joined cell is one more placing. A lower joined cell would have a higher work, and could have another line-up and dipole. The comparison with measurements had each search's own bare slabs and joined cell, so it doesn't test a work that is found this way.", "The pairs of endings were ranked before this one was started again, and another could come first if it were too. The standard errors don't allow for that."]}, "run_times": ["structure search with the learned potential PET-MAD and D3 (114 atoms): 176 s on 16 vCPUs (AMD EPYC).", "r²SCAN+rVV10 relaxation of a slab in our DFT code, 5 runs (54 to 114 atoms): 70 to 482 s each on 16 vCPUs (AMD EPYC, Intel Xeon).", "r²SCAN+rVV10 single point of a slab in our DFT code, 5 runs (54 to 114 atoms): 36 to 429 s each on 16 vCPUs (Intel Xeon).", "r²SCAN+rVV10 single point of a slab in our DFT code, 2 runs (114 atoms): 185 to 727 s each on 16 vCPUs (AMD EPYC, Intel Xeon).", "r²SCAN+rVV10 single point of a slab in our DFT code, 3 runs (54 to 60 atoms): 27 to 141 s each on 8 vCPUs (AMD EPYC, Intel Xeon).", "r²SCAN+rVV10 relaxation of a slab in our DFT code (60 atoms): 85 s on 8 vCPUs (AMD EPYC).", "search of a film's placings with the learned potential PET-MAD and D3 (114 atoms): 49 s on 16 vCPUs (Intel Xeon).", "r²SCAN+rVV10 relaxation of a slab in our DFT code (114 atoms): 380 s on 16 vCPUs (AMD EPYC)."]}